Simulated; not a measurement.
{"formula": "Tl5Nb2Cl12", "space_group": "C2/m", "property": "orbital make-up of the electronic states", "method": {"name": "r²SCAN+rVV10, with Löwdin's projections of the states", "program": "our DFT code", "known_error": "In our tests on 61 crystals, our DFT code and VASP agreed within 0.05 eV on a centre and 1 point on a share nine times in ten, but another choice of orbitals often changes a share by 10 to 60% of itself, and typically moves a centre by 0.1 eV, or by 0.3 for an early metal's d and 0.7 for a metal's p."}, "notes": ["Our DFT code projects the states on free atoms' orbitals, made orthogonal by Löwdin's method, and our own script averages over energy, so counts and shares are approximate.", "A shell's centre is the mean energy of the middle 80% of its filled states, over all its element's atoms, and its marks are the means around their 10% and 90% points. Its count includes its share of the bonds, so a formally empty shell has one too.", "Energies are from the valence-band top, and states are counted down to −17 eV. A shell may have gaps between its marks, so its centre is a mean and needn't be a level. Weight in a distant band can pull a mark far out, and the centre too.", "The shares of the highest filled and the lowest empty state are means over any states that are degenerate with them. Those within 0.3 eV can differ, since a flatter band nearby can outweigh that state.", "The rest of the states lies in shells that aren't named, such as most elements' outer s, or in no orbital, as between the atoms. Most metals' empty p shells aren't projected on, so their neighbours' counts and shares take in part of that weight.", "These states are calculated without spin–orbit coupling, which would split Tl 6p.", "The remaining notes are on the crystal's structure and ground state.", "r²SCAN+rVV10 can choose the wrong magnetic order, or give one to a crystal that really has none."], "caution": "The crystal's structure or ground state is in some doubt; see the notes after the results.", "values": {"filled_shells": {"Tl 6s": {"electrons_per_atom": 1.9, "centre_eV": -4.23, "lower_mark_eV": -6.3, "upper_mark_eV": -1.5}, "Tl 6p": {"electrons_per_atom": 0.8, "centre_eV": null, "lower_mark_eV": null, "upper_mark_eV": -1.7}, "Nb 4d": {"electrons_per_atom": 3.6, "centre_eV": null, "lower_mark_eV": null, "upper_mark_eV": -0.5}, "Cl 3p": {"electrons_per_atom": 5.3, "centre_eV": -3.56, "lower_mark_eV": -5.7, "upper_mark_eV": -1.8}}, "shares_within_0.3_eV_of_the_valence_band_top_percent": {"Nb 4d": 62, "Cl 3p": 30, "Tl 6p": 3, "Tl 6s": 2, "the rest": 3}, "shares_within_0.3_eV_of_the_conduction_band_bottom_percent": {"Nb 4d": 74, "Cl 3p": 20, "Tl 6p": 3, "the rest": 2}, "shares_of_the_highest_filled_state_percent": {"Nb 4d": 61, "Cl 3p": 31, "Tl 6s": 3, "Tl 6p": 3, "the rest": 3}, "shares_of_the_lowest_empty_state_percent": {"Nb 4d": 76, "Cl 3p": 20, "Tl 6p": 2, "the rest": 2}}, "structure": {"cell": {"a": 16.752, "b": 6.935, "c": 9.386, "beta": 97.42}, "sites": [["Tl", "2a", 0, 0, 0], ["Tl", "4i", 0.2698, 0, 0.2035], ["Tl", "4i", 0.2602, 0, 0.7913], ["Nb", "4h", 0, 0.2117, 0.5], ["Cl", "4i", -0.0495, 0, 0.3027], ["Cl", "4i", 0.5351, 0, 0.6717], ["Cl", "8j", 0.1316, 0.2391, 0.4359], ["Cl", "8j", 0.1488, 0.2508, -0.004]], "relaxed_in": "r²SCAN+rVV10", "starting_structure": "a calculated one from the Alexandria database"}, "ground_state": {"method": "r²SCAN+rVV10", "program": "our DFT code", "energy_above_hull_meV_per_atom": 94, "magnetic_order": "antiferromagnetic", "kind_of_order_is_decided_in_this_method": false}, "notes_on_the_results": {"notes": ["Part of Tl 6p lies far down, among the s bands, which pull its lower mark down to −15.1 eV, and can pull its centre too, which comes out at −5.34 eV, so neither is given as a value.", "Part of Nb 4d lies far down, among the s bands, which pull its lower mark down to −8.8 eV, and can pull its centre too, which comes out at −3.75 eV, so neither is given as a value.", "The remaining notes are on the crystal's structure and ground state.", "The crystal's relaxation moved far from the starting structure.", "The magnetic order is undecided, since the lowest states are too close to rank with confidence.", "The gap depends on the order: in r²SCAN+rVV10 and on the same k-points, another state, with a net moment of 1.0 μB per formula unit, has a gap that is 0.06 eV narrower.", "Where a spin is spread over several atoms, as here, the gap in r²SCAN+rVV10 was typically about half of HSE06's in our tests."]}, "run_times": {"this_property": ["Our DFT code, r²SCAN+rVV10 single point with density of states (38 atoms, 5×5×5 k-mesh, 9×9×9 k-mesh for the density of states, spin-polarised): 12 min on 16 vCPUs (Intel Xeon)."]}}